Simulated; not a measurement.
{"property": "adsorption energy", "adsorbate": "MoF6", "adsorbate_name": "molybdenum hexafluoride", "adsorbate_formula": "F6Mo", "surface": "bare rutile SnO₂(110)", "series": ["Adsorption of compounds of Mo on bare rutile SnO₂(110), changing the ligands", "Adsorption of the compounds MF6 on bare rutile SnO₂(110), changing the central atom M", "Adsorption of MoF6 on bare oxides, changing the oxide", "Adsorption of MoF6 on the bare (110) faces of rutile oxides, changing the metal", "Adsorption of MoF6 on rutile SnO₂(110), changing how the surface is ended"], "definition": "The energy of the slab with one adsorbate, less those of the relaxed clean slab and the free adsorbate, so that a negative one means binding. It has no zero-point, thermal or spin–orbit term.", "method": "Plane-wave PAW DFT, with a dipole correction and Gaussian smearing of 0.01 eV, extrapolated to none. r²SCAN+rVV10 relaxed the slabs at a cutoff of 570 eV with the Γ point. rev-vdW-DF2, RPBE-D3 and HSE06-D3 are self-consistent single points on those structures, at 510 eV. D3 is the dftd3 library's, with zero damping for RPBE and Becke–Johnson damping for HSE06. The free adsorbate is in a box, at Γ. The DFT code's cutoffs are the middle of a smooth edge, and its single points have its search for lower electronic states. The slab's runs have no spin, and that with the adsorbate was tested for a magnetic state. This state may have a partly filled band, so it and the clean slab also had single points with a Γ-centred 3×3 mesh. Those move its energy in r²SCAN+rVV10 only by 0.01 eV (1% of the first value), and the first mesh's values are kept.", "slab": "The slab was cut from the bulk crystal, with 4 trilayers, of which the lowest 2 are held. Its back is bare and relaxed. Its cell has 96 O and 48 Sn, and one adsorbate on one side, which is 0.78 per nm².", "search": "The learned potential PET-MAD with D3 and another learned potential proposed poses from 240 starts and 48 further moves. DFT took a few steps in 13 trials, and went on to relax 4. The search was for the whole molecule, and didn't look for its reactions, whose products may lie much lower. Starts were put in contact, so a barrier may lie between the gas and a structure here.", "known_errors": "Against 25 measured energies of small molecules on bare MgO, TiO₂ and ZnO, r²SCAN+rVV10 passed our check. It missed them by 0.12 eV on average (20% of their mean), always binding too strongly, and changes between like cases by 0.08 eV (23%). The other methods' errors in the energies were 9% in rev-vdW-DF2, 17% in RPBE-D3, 24% in HSE06-D3 and 19% in ωB97M-V. None of those adsorbates had F or Mo, so this case counts as unchecked. In 76 adsorptions of molecules on silicon and, less often, its oxide and nitride, mostly weak ones, the mean differences from our values corrected to CCSD(T) were 8% (0.05 eV) for r²SCAN+rVV10, 10% for rev-vdW-DF2, 12% for ωB97M-V, 15% for RPBE-D3 and 17% for HSE06-D3. In 70 random cases, two searches that were at least as thorough as this one differed by over 0.05 eV in five (by up to 1.2 eV, or about 50%), and in a sixth only one of them found a minimum with the molecule whole. So a lower structure is missed in a few per cent or more. In 25 cases, 1.3 to 2 times the area moved the energy by 0.02 eV on average (1%), and 0.19 at most. In 27 cases on nine crystalline faces, a slab half as thick again moved it by 0.01 eV on average (1%) and 0.08 at most, but on rutile TiO₂(110) the thickness moved it by up to 0.3 eV (12%).", "notes": ["Binding on this face changes with the number of layers. On the bare slab, split water is bound about 0.1 eV (6%) more weakly than with five or six."], "doubts": ["Some of these results are doubtful; see the notes after them."], "adsorption_energy_eV": {"r²SCAN+rVV10": -1.04, "rev-vdW-DF2": -0.68, "RPBE-D3": -0.59, "HSE06-D3": -0.87}, "agreement": "The 4 functionals agree on the sign. They span 0.45 eV, or 43% of r²SCAN+rVV10's value.", "lower_product_from_another_start": {"about": "So in r²SCAN+rVV10 the whole adsorbate is at best metastable. The barrier to this wasn't calculated and may be high, and other products may lie lower.", "binding": "It is split into F5Mo (bonded to the surface's O and Sn) and F (bonded to the surface's Sn). Within the adsorbate 1 Mo–F bond opened.", "energy_from_the_same_zero_eV": {"r²SCAN+rVV10": -2.45, "rev-vdW-DF2": -1.85, "RPBE-D3": -1.75, "HSE06-D3": -2.47}}, "log10_of_the_desorption_rate_per_s": {"about": "Only an estimate, which takes the binding energy for the barrier. Its prefactor of 1e16 per second is assumed, and could be off by two or three powers of ten. Each 0.1 eV of error in the energy is about another, and r²SCAN+rVV10 mostly binds too strongly, so the true rate is probably higher, and may lie outside the range. A reaction may come first.", "150 °C": {"r²SCAN+rVV10": 4, "range_over_the_functionals": [4, 9]}, "300 °C": {"r²SCAN+rVV10": 7, "range_over_the_functionals": [7, 11]}}, "in_r²SCAN+rVV10": {"geometry": {"about": "A bond here is a distance within 0.4 Å of the sum of two covalent radii, or 0.3 Å with H.", "binding": "2 of its F are each bonded to 1 Sn of the surface.", "bonds_to_the_surface": {"adsorbate F (which had bonds to 1 Mo) to surface Sn (which had bonds to 5 O)": {"ang": [2.33, 2.34], "bond_index_ICOBI": [0.16, 0.16]}}, "height_of_its_lowest_F_over_the_outermost_O_ang": 0.77, "its_most_changed_bonds_free_and_adsorbed_ang": {"Mo–F": [[1.829, 1.902], [1.829, 1.901], [1.829, 1.808], [1.829, 1.808]]}, "largest_move_in_the_slab_but_for_H_ang": {"O": 0.1}, "shortest_distance_to_its_periodic_images_ang": 9.66}, "parts_of_the_energy_eV": {"straining_the_slab": 0.08, "straining_the_adsorbate": 0.18, "joining_the_two_in_those_shapes": -1.3}, "rVV10's_term_within_the_whole_eV": -0.39, "bader_charges_e": {"net_on_the_adsorbate's_atoms": -0.11, "at_its_closest_bonds_before_and_after": {"adsorbate F (which had bonds to 1 Mo)": [-0.54, -0.64], "surface Sn (which had bonds to 5 O)": [2.53, 2.59]}}, "dipole_of_the_free_adsorbate_debye": 0.0, "shift_of_the_vacuum_level_on_adsorption_eV": -0.75, "structure": {"about": "In Å, from the slab's nearest atom, with z along the outward normal.", "cell_ang": [[11.709, 0.0, 0.0], [4.018, 10.997, 0.0], [0.0, 0.0, 34.0]], "adsorbate": ["Mo 1.31 0.92 3.68", "F 0.23 0.16 2.32", "F 2.38 1.68 4.93", "F 0.27 2.40 3.57", "F 2.40 1.68 2.32", "F 0.23 0.17 4.93", "F 2.35 -0.56 3.58"], "nearest_atoms_of_the_slab": ["Sn 0.00 0.00 0.00", "Sn 2.63 1.83 0.00", "O 2.04 -0.11 0.16", "O 0.59 1.95 0.16", "O -1.89 2.72 1.54", "O 0.72 4.55 1.54", "O 4.52 -0.89 1.54", "O 1.91 -2.72 1.54", "O -0.60 -1.95 0.24", "O 4.66 1.73 0.24", "O 3.23 3.78 0.24", "O -2.03 0.10 0.24", "Sn -0.60 3.66 0.35", "Sn 3.23 -1.82 0.35"]}}, "orbital_levels_from_the_vacuum_eV": {"about": "A thin slab's edges differ from a thick crystal's, and may be those of either face. An empty level within 1.2 eV of the vacuum is left out.", "r²SCAN+rVV10": {"clean_slab_over_the_whole_zone": {"highest_filled": -7.83, "lowest_empty": -6.4}, "free_adsorbate": {"highest_filled": -11.13, "lowest_empty": -6.26}, "with_the_adsorbate_on_the_mesh": {"highest_filled": -7.11, "lowest_empty": -7.03, "shares_of_those_on_the_adsorbate": [0.0, 0.99]}}, "HSE06": {"clean_slab_over_the_whole_zone": {"highest_filled": -8.64, "lowest_empty": -6.22}, "free_adsorbate": {"highest_filled": -12.32, "lowest_empty": -6.09}, "with_the_adsorbate_on_the_mesh": {"highest_filled": -7.75, "lowest_empty": -7.02, "shares_of_those_on_the_adsorbate": [0.0, 0.99]}}}, "notes_on_the_results": {"doubts": ["With the adsorbate the slab has little or no gap in r²SCAN+rVV10, so the energy may depend more than usual on the cell, the mesh and the functional."]}, "runs_below": "They are those on the slab with its adsorbate, and any that ran out of memory. The references' had like inputs, and are left out with their warnings. The first steps were stopped after six on purpose, which the DFT code can call a failure.", "run_times": ["relaxations with a learned potential, and not DFT (151 atoms): 41 s on one shared H100.", "search for poses with the learned potential PET-MAD-S 1.6.0 and D3 (151 atoms): 1,076 s on 16 vCPUs (AMD EPYC).", "r²SCAN+rVV10 first steps from several poses in the DFT code, 4 runs (151 atoms): 397 to 1,264 s each on 8 vCPUs (AMD EPYC, Intel Xeon).", "r²SCAN+rVV10 relaxation, 2 runs (151 atoms): 168 to 191 s each on 8 vCPUs (AMD EPYC).", "r²SCAN+rVV10 single point (151 atoms): 702 s on 8 vCPUs (AMD EPYC).", "run in the DFT code that needed more memory, 2 runs: 802 to 1,521 s each on 8 vCPUs (Intel Xeon).", "r²SCAN+rVV10 single point, 2 runs (151 atoms): 185 to 543 s each on 16 vCPUs (AMD EPYC).", "rev-vdW-DF2 and RPBE single points, 2 runs (151 atoms): 72 to 152 s each on 8 vCPUs (AMD EPYC, Intel Xeon).", "HSE06 single point, 2 runs (151 atoms): 846 to 1,105 s each on 8 vCPUs (AMD EPYC, Intel Xeon).", "ωB97M-V single point (151 atoms): 1,033 s on 16 vCPUs (AMD EPYC)."]}